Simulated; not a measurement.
{"formula": "CsCe2NiS5", "space_group": "Immm", "property": "magnetic ground state among collinear orders", "method": {"name": "r²SCAN", "program": "dft", "known_error": "On compounds of Ce, Yb and the actinides in our tests, it told rightly whether a magnet has a net moment or is an antiferromagnet in 29 of 41, and gave moments to 30 of 43 that have no magnetic order. Its competing phases and elements may have used any of our builds. Put on one zero, their energies agreed within 0.13 meV per atom in nine of ten, but about one magnetic run in fifty ended in another state."}, "notes": ["The moments are spins alone, and a site's is that within a sphere whose radius is about 0.4 of its atom's shortest bond.", "A label such as S2 counts that element's sites, in the structure's order.", "r²SCAN leaves the 4f electron of trivalent Ce at the Fermi level, which can make an insulator a metal. A partly filled 4f shell has several states in r²SCAN, and a calculation can end in one that is up to 0.1 eV per atom above the lowest.", "Plain r²SCAN's moments in the antiferromagnetic metals that we tested were about right where the measured ones are large, but 1 to 2 μB too high where those are about 2 μB or less. Plain r²SCAN also gives moments, small or large, to many metals that have no magnetic order.", "Without a U, r²SCAN can turn an insulating sulfide or selenide with moments into a metal, as r²SCAN did GaV₄S₈ in our tests, though most such metals had no gap in HSE06 either.", "The moment on Ce is the spin alone, without the orbital moment, which opposes the spin and is usually larger."], "caution": "Some of these results are doubtful; see the notes after them.", "values": {"magnetic_order": "antiferromagnetic", "kind_of_order_is_decided_in_this_method": true, "net_moment_μB_per_formula_unit": 0.0, "site_moments_μB": {"Ce": [0.62, -0.62], "Ni": [1.3, -1.3], "S2": [0.04, -0.04]}, "list_of_orders": [{"order": "the ground state's order (spins opposed in all of the Ni–Ni pairs at 4.55 Å, none at 7.16 Å, half of the Ce–Ce pairs at 4.43 Å, all at 5.45 Å and none of the Ce–Ni pairs at 5.39 Å)", "energy_meV_per_magnetic_atom": -72}, {"order": "spins opposed in all of the Ni–Ni pairs at 4.55 Å, all at 7.16 Å, half of the Ce–Ce pairs at 4.43 Å, all at 5.45 Å and half of the Ce–Ni pairs at 5.39 Å", "energy_meV_per_magnetic_atom": -70}, {"order": "spins opposed in all of the Ni–Ni pairs at 4.55 Å, all at 7.16 Å, half of the Ce–Ce pairs at 4.43 Å, none at 5.45 Å and half of the Ce–Ni pairs at 5.39 Å", "energy_meV_per_magnetic_atom": -65}, {"order": "Ce opposed to Ni (spins opposed in none of the Ni–Ni pairs at 4.55 Å, none at 7.16 Å, none of the Ce–Ce pairs at 4.43 Å, none at 5.45 Å and all of the Ce–Ni pairs at 5.39 Å)", "energy_meV_per_magnetic_atom": -12.1}, {"order": "parallel spins", "energy_meV_per_magnetic_atom": 0}]}, "structure": {"cell": {"a": 4.545, "b": 7.163, "c": 13.447}, "sites": [["Cs", "2a", 0, 0, 0], ["Ce", "4j", 0.5, 0, 0.2977], ["Ni", "2c", 0.5, 0.5, 0], ["S", "2d", 0.5, 0, 0.5], ["S", "8l", 0, 0.2294, 0.3532]], "relaxed_in": "r²SCAN", "starting_structure": "a calculated one from the Alexandria database"}, "ground_state": {"method": "r²SCAN", "program": "dft", "energy_above_hull_meV_per_atom": 41}, "notes_on_the_results": {"notes": ["By their coarse meshes of k-points, the list's energies can be several meV off.", "Ni spins are opposed in all of the Ni–Ni pairs at 4.54 Å. Ce spins are opposed in half of the Ce–Ce pairs at 4.43 Å and in all at 4.54 Å. The spins form (101) layers 1.3 to 1.7 Å apart, three up and three down. The pairs of Ni spins that S bridges at over 140° are Ni–S–Ni at 4.54 Å (180°), all opposed.", "This is the lowest state found from 12 collinear starts. The list's distances and energies, per Ce or Ni atom, are from rougher runs with fewer k-points, on the structure relaxed from parallel spins. With the two compared states relaxed and with the full k-points, this state lies 74 meV per Ce or Ni atom below parallel spins. The list leaves out further states, from −61 up."]}}